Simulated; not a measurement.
{"formula": "TlBiCdBr6", "space_group": "P-31c", "property": "orbital make-up of the electronic states", "method": {"name": "r²SCAN+rVV10, with Löwdin's projections of the states", "program": "our DFT code", "known_error": "In our tests on 61 crystals, our DFT code and VASP agreed within 0.05 eV on a centre and 1 point on a share nine times in ten, but another choice of orbitals often changes a share by 10 to 60% of itself, and typically moves a centre by 0.1 eV, or by 0.3 for an early metal's d and 0.7 for a metal's p."}, "notes": ["Our DFT code projects the states on free atoms' orbitals, made orthogonal by Löwdin's method, and our own script averages over energy, so counts and shares are approximate.", "A shell's centre is the mean energy of the middle 80% of its filled states, over all its element's atoms, and its marks are the means around their 10% and 90% points. Its count includes its share of the bonds, so a formally empty shell has one too.", "In our tests against measurement (in arXiv:1505.05245 and arXiv:2007.11150), r²SCAN put the d states of Zn and Cd 1.6 to 3.2 eV too high.", "Energies are from the valence-band top, and states are counted down to −17 eV. A shell may have gaps between its marks, so its centre is a mean and needn't be a level. Weight in a distant band can pull a mark far out, and the centre too.", "The shares of the highest filled and the lowest empty state are means over any states that are degenerate with them. Those within 0.3 eV can differ, since a flatter band nearby can outweigh that state.", "The rest of the states lies in shells that aren't named, such as most elements' outer s, or in no orbital, as between the atoms. Most metals' empty p shells aren't projected on, so their neighbours' counts and shares take in part of that weight.", "These states are calculated without spin–orbit coupling, which would split Bi 6p, Br 4p and Tl 6p.", "The remaining notes are on the crystal's structure and ground state.", "Without spin–orbit coupling, the gap in r²SCAN+rVV10 of a compound of Pb, Bi or Po can be far wider than the real one, as it is in PbTe and Bi₂Te₃.", "With spin–orbit coupling a gap in r²SCAN+rVV10 is usually too narrow, so it needn't be nearer the real one than the gap without."], "values": {"filled_shells": {"Tl 6s": {"electrons_per_atom": 2.0, "centre_eV": -3.34, "lower_mark_eV": -4.7, "upper_mark_eV": -0.3}, "Tl 6p": {"electrons_per_atom": 0.8, "centre_eV": null, "lower_mark_eV": null, "upper_mark_eV": -1.3}, "Bi 6s": {"electrons_per_atom": 2.0, "centre_eV": -9.63, "lower_mark_eV": -12.8, "upper_mark_eV": -3.1}, "Bi 6p": {"electrons_per_atom": 2.0, "centre_eV": null, "lower_mark_eV": null, "upper_mark_eV": -2.6}, "Cd 4d": {"electrons_per_atom": 10.0, "centre_eV": -7.52, "lower_mark_eV": -7.6, "upper_mark_eV": -7.5}, "Br 4p": {"electrons_per_atom": 5.5, "centre_eV": -1.81, "lower_mark_eV": -3.7, "upper_mark_eV": -0.8}}, "shares_within_0.3_eV_of_the_valence_band_top_percent": {"Br 4p": 72, "Tl 6s": 22, "Bi 6s": 3, "Cd 4d": 1, "Bi 6p": 1, "the rest": 1}, "shares_within_0.3_eV_of_the_conduction_band_bottom_percent": {"Bi 6p": 48, "Br 4p": 20, "Tl 6p": 18, "the rest": 14}, "shares_of_the_highest_filled_state_percent": {"Br 4p": 73, "Tl 6s": 16, "Bi 6s": 9, "the rest": 2}, "shares_of_the_lowest_empty_state_percent": {"Bi 6p": 49, "Tl 6p": 22, "Br 4p": 16, "the rest": 13}}, "structure": {"cell": {"a": 7.262, "c": 13.895}, "sites": [["Tl", "2b", 0, 0, 0], ["Bi", "2c", "1/3", "2/3", 0.25], ["Cd", "2d", "2/3", "1/3", 0.25], ["Br", "12i", 0.0097, 0.3753, 0.6318]], "relaxed_in": "r²SCAN+rVV10", "starting_structure": "a calculated one from the Alexandria database"}, "ground_state": {"method": "r²SCAN+rVV10", "program": "our DFT code", "energy_above_hull_meV_per_atom": 33, "magnetic_order": "none"}, "notes_on_the_results": {"notes": ["Part of Tl 6p lies far down, among the s bands, which pull its lower mark down to −14.3 eV, and can pull its centre too, which comes out at −4.63 eV, so neither is given as a value.", "Part of Bi 6p lies far down, among the s bands, which pull its lower mark down to −12.9 eV, and can pull its centre too, which comes out at −4.17 eV, so neither is given as a value."]}, "run_times": {"this_property": ["Our DFT code, r²SCAN+rVV10 single point with density of states (18 atoms, 48 k-points, 324-point k-mesh for the density of states): 49 s on 16 vCPUs (Intel Xeon)."]}}